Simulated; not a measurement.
{"formula": "CrMn2GeN", "space_group": "I4/mcm", "property": "relaxed structure and formation energy", "method": {"name": "r²SCAN", "program": "dft", "known_error": "On magnetic metals in our tests, it missed measured formation enthalpies by 0.08 eV per atom and volumes by 2% on average. Its competing phases and elements may have used any of our builds. Put on one zero, their energies agreed within 0.13 meV per atom in nine of ten, but about one magnetic run in fifty ended in another state."}, "notes": ["A learned potential took the relaxation's first steps, and DFT finished it. No distortion of lower symmetry was looked for, except any that an order of spins or orbitals brings, so the crystal may be unstable against one.", "The hull is built from a list of measured and predicted phases of these elements, in the same method. Most of those were relaxed by a learned potential and then loosely by DFT, which in a few left the potential's cell as it was.", "In our tests the cohesive energies of 22 transition metals missed by 0.4 eV per atom on average, and a compound carries its elements' errors in proportion.", "The states at the Fermi level are averaged over about 0.1 eV.", "Our list of phases has no other structure of this formula, so none was compared.", "r²SCAN can give a metal moments that are too large, or that the real one lacks, and can choose the wrong order.", "r²SCAN's large moments on Mn made several metals' volumes over 5% too large in our tests."], "caution": "Some of these results are doubtful; see the notes after them.", "structure": {"cell": {"a": 5.583, "c": 8.167}, "sites": [["Cr", "4a", 0, 0, 0.25], ["Mn", "8h", 0.2091, 0.7091, 0], ["Ge", "4b", 0, 0.5, 0.25], ["N", "4c", 0, 0, 0]], "relaxed_in": "r²SCAN", "before_relaxation": {"source": "a calculated one, made by putting other elements into a structure from the Materials Project or the Crystallography Open Database and relaxing it with the learned potential PET-OMat", "space_group": "I4/mcm", "cell": {"a": 5.27, "c": 7.942}, "sites": [["Cr", "4a", 0, 0, 0.25], ["Mn", "8h", 0.192, 0.692, 0], ["Ge", "4b", 0, 0.5, 0.25], ["N", "4c", 0, 0, 0]]}}, "values": {"formation_energy_eV_per_atom": -0.382, "energy_above_hull_meV_per_atom": 72, "cohesive_energy_eV_per_atom": 4.1, "band_gap_eV": 0.0, "states_at_fermi_level_per_eV_per_atom": 0.33, "unenhanced_sommerfeld_coefficient_mJ_per_K2_per_mol_of_atoms": 0.77, "density_g_per_cm3": 6.49, "volume_Å3_per_atom": 12.73, "magnetic_order": "antiferromagnetic", "kind_of_order_is_decided_in_this_method": true, "net_moment_μB_per_formula_unit": 0.0, "dimensions_of_bonding": 3, "is_polar": false, "nearest_neighbours_Å": {"Mn–N": 2.0, "Cr–N": 2.04, "Mn–Ge": 2.63}, "neighbours": {"Cr": "2 N at 2.04 Å (180° apart), 4 Ge at 2.79 Å and 8 Mn at 2.86 Å", "Mn": "2 N at 2.00 Å (161° apart), 4 Ge (2 at 2.63 and 2 at 3.07 Å), 4 Mn at 2.83 Å and 4 Cr at 2.86 Å", "Ge": "8 Mn (4 at 2.63 and 4 at 3.07 Å) and 4 Cr at 2.79 Å", "N": "4 Mn at 2.00 Å and 2 Cr at 2.04 Å [NMn₄Cr₂ octahedron]"}, "shortest_distances_of_other_pairs_Å": {"Cr–Cr": 3.95, "Ge–Ge": 3.95}, "lowest_mixture_of_other_formulas": [{"formula": "CrN", "space_group": "Fm-3m", "share_of_atoms": 0.4, "formation_energy_eV_per_atom": -0.862, "structure_is_from": "the Materials Project"}, {"formula": "Mn5Ge3", "space_group": "P6_3/mcm", "share_of_atoms": 0.32, "formation_energy_eV_per_atom": -0.193, "structure_is_from": "the Materials Project"}, {"formula": "Mn5Ge2", "space_group": "Ibam", "share_of_atoms": 0.28, "formation_energy_eV_per_atom": -0.169, "structure_is_from": "the Materials Project"}], "energy_above_that_mixture_meV_per_atom": 72}, "notes_on_the_results": {"notes": ["The formation energy is relative to antiferromagnetic bcc Cr, antiferromagnetic δ-Mn (lower in r²SCAN than its usual form), diamond Ge and N₂ molecules.", "In its magnetic order, a distortion shifts atoms by up to 0.09 Å, which is averaged out in the structure that is given."]}, "run_times": {"relaxation_and_ground_state": ["r²SCAN single point, 25 runs: from 5 s (10 atoms, 72 k-points, spin-polarised) to 33 s (20 atoms, 128 k-points, spin-polarised, light settings) on 4 vCPUs (AMD EPYC), summing to 7.1 min.", "r²SCAN single point, 17 runs (spin-polarised): from 5 s (20 atoms, 128 k-points, light settings) to 23 s (20 atoms, 384 k-points) on 16 vCPUs, summing to 3.5 min.", "r²SCAN relaxation, 10 runs (spin-polarised): from 8 s (10 atoms, 7×7×7 k-mesh, 2 steps) to 63 s (20 atoms, 150 k-points, 10 steps) on 16 vCPUs (AMD EPYC), summing to 3.4 min.", "r²SCAN single point with band energies (20 atoms, 384 k-points, bands at 108 k-points, spin-polarised): 61 s on 16 vCPUs (AMD EPYC).", "Together these used 2.6 vCPU-hours."]}}